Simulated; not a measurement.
{"formula": "ScAl2", "space_group": "Fd-3m", "property": "relaxed structure and ground state", "method": {"name": "PBEsol", "program": "VASP 6.6.1", "in_general": "The crystal is relaxed with density functional theory in VASP, a plane-wave PAW code, using PBEsol, a GGA functional, with spin. DFT starts from a learned potential's guess (PET-MAD or PET-OMat) where that lies near the starting structure, and from the starting structure too where the guess goes far. A few collinear magnetic orders are tried wherever a moment survives, and the relaxation keeps the starting symmetry unless such an order lowers it. All this is at 0 K, for perfectly ordered crystals, without zero-point energy, spin–orbit coupling, a Hubbard U or long-range dispersion forces. VASP gives the energies, forces and stresses, and our own optimiser moves the atoms and the cell, with the stress corrected for the finite cutoff."}, "values": {"volume_Å3_per_atom": 17.78, "density_g_per_cm3": 3.08, "formation_energy_eV_per_atom": -0.491, "band_gap_eV": 0.0, "magnetic_order": "none"}, "structure": {"origin_choice": 2, "cell": {"a": 7.529}, "sites": [["Sc", "8a", 0.125, 0.125, 0.125], ["Al", "16d", 0.5, 0.5, 0.5]], "relaxed_in": "PBEsol", "starting_structure": "a calculated one from the Materials Project", "before_relaxation": {"space_group": "Fd-3m", "origin_choice": 2, "cell": {"a": 7.555}, "sites": [["Sc", "8a", 0.125, 0.125, 0.125], ["Al", "16d", 0.5, 0.5, 0.5]]}}, "notes_on_the_results": {"notes": ["Relaxed ScAl₂: space group Fd-3m, 6 atoms in the primitive cell, 17.78 Å³ per atom, 3.08 g/cm³", "Neighbours: Sc has 12 Al at 3.12 Å and 4 Sc at 3.26 Å. Al has 6 Al at 2.66 Å and 6 Sc at 3.12 Å [icosahedron].", "Formation energy: −0.491 eV per atom, from hcp Sc (space group P6_3/mmc) and fcc Al (space group Fm-3m).", "Magnetism: no moments. No lower state came from starting with parallel spins.", "Band gap (PBEsol): none, so it is a metal. The density of states at the Fermi level, averaged over about 0.1 eV, is 0.63 per eV per atom."]}, "run_times": {"this_calculation": ["VASP, PBEsol single point, 4 runs (6 atoms): from 9 s (6×6×6 k-mesh, light settings) to 31 s (6×6×6 k-mesh, spin-polarised, light settings) on 16 vCPUs, summing to 87 s.", "The learned potential PET-OMat, finite-difference Hessian to precondition DFT's relaxation (6 atoms): 6 s on 4 vCPUs (Intel Xeon).", "VASP, PBEsol relaxation (6 atoms, 6×6×6 k-mesh, 3 steps): 59 s on 16 vCPUs (Intel Xeon).", "VASP, PBEsol single point with band energies (6 atoms, 432 k-points, bands at 45 k-points): 23 s on 16 vCPUs (AMD EPYC).", "Together these used 45 vCPU-minutes."]}}